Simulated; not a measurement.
{"formula": "Cs2LiVS4", "space_group": "Fddd", "property": "band gap under pressure", "method": {"name": "r²SCAN+rVV10, from cells of slightly less and more volume with the shape and atoms relaxed, at 0 K", "program": "dft", "known_error": "In our tests of r²SCAN on nine mostly stiff crystals without moments, the gap's dE/d ln V was on average 1.0 eV from the measured one and its dE/dP 7 meV per GPa, though a soft crystal's error per GPa can be many times that."}, "notes": ["The remaining notes are on the crystal's structure and ground state.", "The gap in r²SCAN+rVV10 is typically 20 to 30% too narrow, by our tests."], "caution": "Some of these results are doubtful; see the notes after them.", "structure": {"origin_choice": 2, "cell": {"a": 5.831, "b": 13.601, "c": 24.207}, "sites": [["Cs", "16g", 0.125, 0.125, 0.4475], ["Li", "8a", 0.125, 0.125, 0.125], ["V", "8b", 0.125, 0.125, 0.625], ["S", "32h", 0.0921, 0.2847, 0.9257]], "relaxed_in": "r²SCAN+rVV10", "starting_structure": "a measured one from the Crystallography Open Database"}, "values": {"gap_slope_with_pressure_meV_per_GPa": -33.2, "gap_slope_with_log_volume_eV": 0.57, "least_direct_gap_slope_with_log_volume_eV": 0.57, "hydrostatic_bulk_modulus_GPa": 17.2}, "ground_state": {"method": "r²SCAN+rVV10", "program": "dft", "energy_above_hull_meV_per_atom": 0, "band_gap_eV": 1.83, "magnetic_order": "none"}, "notes_on_the_results": {"notes": ["With 2% less and more volume (steps of 0.02 in ln V), and the shape and atoms relaxed, the pressure changes by +0.36 and −0.33 GPa, which is a bulk modulus of 17.2 GPa. Each 1% of volume changes a by 0.22%, b by 0.44% and c by 0.35%.", "The r²SCAN+rVV10 gap changes by −12 meV when squeezed and by +11 meV when stretched, so dE/d ln V is 0.57 eV and dE/dP is −33.2 meV per GPa.", "The gap stays direct, so the least direct gap has nearly the same slope.", "A slope of under 1 eV in the volume is within the method's error, so even its sign is unsure."]}, "run_times": {"this_property": ["r²SCAN+rVV10 relaxation in a fixed cell, 8 runs (16 atoms, 80 k-points): from 12 s (1 step) to 20 s (4 steps) on 16 vCPUs (AMD EPYC), summing to 2.1 min.", "r²SCAN+rVV10 single point with band energies, 3 runs (16 atoms, 20 k-points, bands at 21 k-points): 8 to 11 s each on 16 vCPUs, summing to 30 s.", "Together these used 41 vCPU-minutes."]}}